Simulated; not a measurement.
{"fragment": "cyclo[CH2CH2CH2CH2CH2CH2]", "formula": "C6H12", "face": "Mo(321)", "about": "Part of a network of reactions for the thermal atomic layer deposition of Mo on itself. The slab was cut from the crystal at rev-vdW-DF2's lattice (a = 3.149 Å), and is 8.2 Å thick, with its lowest 45% of atoms held. It has narrow (110) terraces, between close-packed steps. In rev-vdW-DF2's tests of this slab with Cl, CO and an adatom, a finer k-mesh than the energies' moved an energy of adsorption by up to 0.02 eV (0.9%), a wider cell (where the site was the same) by 0.010 eV (0.5%), and more held layers by 0.007 eV (0.4%), where the percentages are of those energies' mean size.", "method": "Plane-wave PAW DFT. rev-vdW-DF2 made the structures and vibrations, from starts that learned potentials proposed, and r²SCAN+rVV10, optB88-vdW and RPBE are single points on those structures. optB88-vdW is close kin to rev-vdW-DF2, so their agreement shows little, and RPBE has no dispersion, so it binds large fragments too weakly. A star marks what is adsorbed. Each fragment is alone in its cell on a clean face, where a film that grows is crowded and rough. Energies are electronic, with no zero-point energy unless they say so. The slab is Mo66, with its lowest 30 atoms held, in a cell of 1.11 nm² by 27.5 Å, with a dipole correction. Its k-mesh is 2×2 shifted for structures and 3×3 for energies, which are extrapolated from a Gaussian smearing of 0.2 eV. Each energy had a search for lower electronic states. rev-vdW-DF2's also tested for a magnet, and the other methods have spin only where it found one. Free molecules and solids were relaxed in rev-vdW-DF2 too, in cells and meshes of their own, and each method has one cutoff for them and the slab. Atoms count as bonded within 1.22 times the sum of their covalent radii plus 0.1 Å, and hollows of different stacking aren't told apart. Wavenumbers are with the slab held still, so by the reduced mass the stretch of a bond to one of its atoms is too low, by up to about half where that atom is much the lighter.", "search": "The learned potential PET-MAD relaxed 112 starts, which were made by docking it at random sites. It then tried 96 changes to the lowest. Another learned potential relaxed 144 more starts. DFT relaxed 5 of the proposed structures.", "known_errors": ["Against 9 binding energies of H, O and small molecules on Ru, Rh and Ir, derived from measurements, the mean absolute error was 0.33 eV (29% of the mean size) in rev-vdW-DF2, 0.49 (43%) in r²SCAN+rVV10, 0.33 (29%) in optB88-vdW and 0.29 (25%) in RPBE. In rev-vdW-DF2, all of them were too strong. RPBE's error is mostly that of NH₃ and two alkanes, which it binds too weakly or not at all. In rev-vdW-DF2, 7 differences between them of over 0.2 eV (0.61 on average) were 25% off, and 100% had the right sign. So rev-vdW-DF2 missed our pass mark (0.2 eV and 25%, with differences under 50% off and 85% right in sign). Trends between faces are barely tested. No measured case had a halogen, a precursor or a large ligand, or was on Mo or a compound.", "A random 75 early fragments were searched again, about three times as hard and from another seed. In rev-vdW-DF2 that found a state over 0.1 eV lower (3% of a mean formation energy) in 6 of them, by at most 0.8 eV. The larger ones among them had had about 50 to 65 starts on PET-MAD, where later ones have 112."], "adsorption_energy_eV": {"reaction": "cyclo[CH2CH2CH2CH2CH2CH2](g) → cyclo[CH2CH2CH2CH2CH2CH2]*", "rev-vdW-DF2": -0.7, "r²SCAN+rVV10": -0.85, "optB88-vdW": -0.77, "RPBE": 0.27, "range": "1.12 eV, 173% of their mean size (0.15 eV without RPBE)", "signs": "differ, but only by RPBE's"}, "formation_energy_eV": {"reaction": "6 CH4(g) → cyclo[CH2CH2CH2CH2CH2CH2]* + 6 H2(g)", "rev-vdW-DF2": 3.12, "r²SCAN+rVV10": 3.49, "optB88-vdW": 3.06, "RPBE": 4.99, "range": "1.93 eV, 53% of their mean size (0.43 eV without RPBE)", "signs": "agree"}, "desorption": {"about": "Whole, by detailed balance with an ideal gas, assuming that every collision sticks with no barrier, on 15 sites a nm². It may react sooner. The adsorbate's atoms vibrate harmonically on a rigid slab, with imaginary modes and those under 50 cm⁻¹ raised to that, which understates the entropy of what is loosely bound.", "°C": [200, 300, 400], "rev-vdW-DF2_zero_point_change_on_adsorbing_eV": -0.03, "free_energy_of_adsorption_at_10_Pa_eV": {"rev-vdW-DF2": [0.44, 0.67, 0.9], "r²SCAN+rVV10": [0.28, 0.51, 0.74], "optB88-vdW": [0.36, 0.6, 0.82]}, "log10_rate_constant_per_s": {"rev-vdW-DF2": [8.6, 9.8, 10.6], "r²SCAN+rVV10": [6.9, 8.4, 9.4], "optB88-vdW": [7.8, 9.1, 10.0], "range": [1.7, 1.4, 1.2]}, "unbound_at_this_structure_or_too_weakly_bound_for_a_rate_in": ["RPBE"]}, "in_rev-vdW-DF2": {"bonded": "C to 1 Mo; H to 1 Mo", "bonds_to_the_slab_Å": {"C10–Mo(s)": [2.68], "H12–Mo(s)": [2.11]}, "own_bonds_Å": {"C1–C4": 1.53, "C4–C7": 1.53, "C7–C10": 1.53, "C10–C13": 1.53, "C1–C16": 1.53, "C13–C16": 1.53}, "bader_charge_e": -0.1, "bader_charges_e": {"C1": 0.05, "C4": 0.04, "C7": 0.04, "C10": -0.04, "C13": 0.05, "C16": 0.04}, "work_function_eV": {"clean": 4.45, "with_it": 3.91}, "d_band_centre_of_the_bonded_atoms_when_clean_eV": -0.15, "largest_move_of_a_slab_atom_Å": 0.08, "wavenumbers_cm-1": "32 38 55 77 101 112 242 266 386 421 441 544 759 789 808 850 853 874 934 995 1014 1020 1022 1069 1073 1153 1191 1229 1232 1247 1257 1296 1316 1320 1327 1334 1400 1420 1423 1428 1440 1500 2559 2762 2794 2844 2857 2904 2908 2928 2943 2954 2964 2966", "poses_and_their_eV_above_it_on_the_structures_mesh": [["C to 1 Mo; H to 1 Mo", 0.0], ["H to 1 Mo", 0.06]], "structure_Å": "C1 0.00 0.00 3.82; H2 0.62 0.91 3.78; H3 -0.26 -0.16 4.88; C4 -1.28 0.22 3.01; H5 -1.86 1.07 3.42; H6 -1.01 0.50 1.97; C7 -2.14 -1.04 2.96; H8 -3.03 -0.86 2.32; H9 -2.55 -1.28 3.96; C10 -1.34 -2.23 2.45; H11 -1.97 -3.15 2.41; H12 -0.97 -1.93 1.41; C13 -0.07 -2.47 3.27; H14 0.51 -3.31 2.83; H15 -0.35 -2.77 4.29; C16 0.79 -1.20 3.29; H17 1.14 -0.99 2.26; H18 1.70 -1.37 3.90; Mo(s) -1.76 -3.33 0.05"}, "run_times": ["a search for a fragment's poses with the learned potential PET-MAD (84 atoms): 536 s on 16 vCPUs (AMD EPYC).", "relaxations with a learned potential, and not DFT (84 atoms): 39 s on one shared H100.", "rev-vdW-DF2 relaxation of a slab, 6 runs (66 to 84 atoms): 29 to 1,166 s each on 16 vCPUs (AMD EPYC, Intel Xeon).", "rev-vdW-DF2 single point on a slab, with a search for lower electronic states, 4 runs (66 to 84 atoms): 27 to 805 s each on 16 vCPUs (AMD EPYC, Intel Xeon).", "r²SCAN+rVV10 single point on a slab, with a search for lower electronic states, 2 runs (66 to 84 atoms): 185 to 206 s each on 16 vCPUs (AMD EPYC).", "optB88-vdW single point on a slab, with a search for lower electronic states, 2 runs (66 to 84 atoms): 40 to 205 s each on 16 vCPUs (AMD EPYC, Intel Xeon).", "RPBE single point on a slab, with a search for lower electronic states, 2 runs (66 to 84 atoms): 35 to 42 s each on 16 vCPUs (AMD EPYC).", "rev-vdW-DF2 force constants of an adsorbate by finite differences in the DFT code, 3 runs (84 atoms): 713 to 1,207 s each on 16 vCPUs (AMD EPYC, Intel Xeon)."]}